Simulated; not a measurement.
{"formula": "NaCr3V2Se8", "space_group": "C2/m", "property": "refractive index and optical absorption", "method": {"name": "r²SCAN by independent particles, moved to HSE06's gap, without excitons, local fields, phonons or spin–orbit coupling", "program": "dft", "known_error": "We have no test on magnets, and in our tests on 54 other crystals with direct gaps over 1.2 eV, it missed the refractive index measured below the gap by 3% on average."}, "notes": ["In a magnet one shift for all transitions is crude, and those within an ion's own shell, which colour many such crystals, are missing.", "HSE06 can open a false gap in a magnetic chalcogenide, pnictide or intermetallic compound of V, Cr, Fe, Co or Ni that is really a metal, or make a real gap far too wide: in one of our tests three times the measured one.", "The onsets share the error of HSE06's gap. In our tests on 44 magnetic insulators of 3d metals, HSE06 missed the measured gap, mostly an edge of absorption, by 0.7 eV on average, and was usually too wide.", "Coordinates of k are in the reciprocal axes of the conventional cell.", "The remaining notes are on the crystal's structure and ground state.", "r²SCAN can choose the wrong magnetic order, or give one to a crystal that really has none."], "caution": "The crystal's structure or ground state is in some doubt; see the notes after the results.", "structure": {"cell": {"a": 19.055, "b": 3.668, "c": 8.891, "beta": 107.88}, "sites": [["Na", "2a", 0, 0, 0], ["Cr", "2d", 0, 0.5, 0.5], ["Cr", "4i", 0.1564, 0, 0.4664], ["V", "4i", 0.2102, 0, 0.8542], ["Se", "4i", 0.0798, 0, 0.6476], ["Se", "4i", 0.262, 0, 0.3427], ["Se", "4i", 0.3388, 0, 0.0115], ["Se", "4i", 0.4231, 0, 0.6924]], "relaxed_in": "r²SCAN", "starting_structure": "a calculated one, made by putting other elements into a structure from the Materials Project or the Crystallography Open Database and relaxing it with the learned potential PET-OMat"}, "values": {"refractive_index_at_long_wavelengths": 3.58, "electronic_permittivity": 12.8, "refractive_index_at_589_nm": 3.4, "refractive_index_at_589_nm_by_polarisation": {"at 8° from c": 3.04, "along b": 3.42, "nearly perpendicular to the bc plane": 3.7}, "birefringence_at_long_wavelengths": 0.167, "birefringence_at_589_nm": 0.654, "abbe_number": null, "onset_of_direct_absorption_at_1_per_μm_eV": 0.68, "onset_above_band_gap_eV": 0.18, "onset_of_direct_absorption_at_10_per_μm_eV": 1.27, "direct_absorption_at_589_nm_per_μm": 23, "efficiency_of_an_ideal_solar_cell_0.5_μm_thick_by_direct_absorption_percent": 13.3}, "ground_state": {"method": "r²SCAN", "program": "dft", "energy_above_hull_meV_per_atom": 22, "magnetic_order": "ferromagnetic"}, "notes_on_the_results": {"notes": ["Every transition is moved up by 0.18 eV, which makes the least direct gap 0.56 eV, as in HSE06. The band gap in HSE06 is 0.50 eV, and without phonons nothing is absorbed between the two.", "The transition across r²SCAN's least direct gap, at the zone-boundary point k = (1, 0, 0), is weak: its Kane energy 2|p|²/m is 0.54 eV, as a mean over polarisations. That is summed over the 2 transitions within about 0.03 eV of the lowest. The first transition at that point whose mean Kane energy is 1 eV or more lies 1.52 eV higher.", "Some polarisation reaches 1 per μm at 0.59 eV, and at 0.80 eV all of them do, a spread of 0.21 eV. The first polarisation lies at 22° from c and the last at 46° from c, 68° apart.", "Up to 8 eV, the mean ε₂, smoothed by 0.1 eV, has peaks of 9.9 at 2.9 eV and 9.2 at 3.8 eV.", "Light of 589 nm lies above the direct gap, so the index there is the real part of a complex one, which we haven't tested and which can change fast with the wavelength. The mean index doesn't rise from 656 nm to 486, where it is 3.31 and 3.30, so it has no Abbe number.", "Sunlight (AM1.5G) offers 66.8 mA/cm² above the band gap of 0.50 eV, of which a film 500 nm thick on a mirror, with no reflection at its front, absorbs 60.9 by direct transitions. With only the radiative loss of a perfect absorber with that gap, a film's efficiency would be 13.3%.", "The remaining notes are on the crystal's structure and ground state.", "Without a U, the gap in r²SCAN of a compound with moments on an open d shell can be several times too narrow."]}, "run_times": {"this_property": ["HSE06 single point with band energies, 2 runs (14 atoms, 36 k-points, bands at 6 k-points, spin-polarised): 2.1 to 2.3 min each on 16 vCPUs (Intel Xeon).", "PBEsol+U single point, 6 runs (14 atoms, 10 k-points, spin-polarised): 7 to 25 s each on 4 vCPUs, summing to 92 s.", "PBEsol+U search for the lowest filling of the orbitals (14 atoms, 10 k-points, spin-polarised, light settings): 57 s on 4 vCPUs (AMD EPYC).", "r²SCAN single point with independent-particle optics (14 atoms, 150 k-points, 75-point k-mesh for the optics, 191 bands, k·p interpolation between the k-points, spin-polarised): 92 s on 16 vCPUs (Intel Xeon).", "r²SCAN single point with independent-particle optics (14 atoms, 150 k-points, 1 k-point for the optics, 43 empty bands, spin-polarised): 70 s on 16 vCPUs (Intel Xeon).", "Together these used 2.1 vCPU-hours."]}}